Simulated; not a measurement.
{"kind": "the pinning of a ferroelectric domain wall by a point defect", "material": "LiNbO₃", "phase": "the lithium niobate structure (R3c, on hexagonal axes), whose non-polar parent is R-3c", "condition": "on its own relaxed lattice", "wall": "180° wall on (11-20), the Y wall", "defect": "In in place of Li, with a charge of +2", "site": "at (0.25, 0.25, 0.25) of the non-polar parent's rhombohedral cell", "method": "Plane-wave PAW DFT at 0 K, with no applied field and no zero-point energy, in our DFT code, whose builds are named with the runs below. The main method is r²SCAN+rVV10, on whose forces the structures were relaxed. The periodic cell has 220 sites and two walls, and is 28 Å long. Its vectors are held at the clean cell's, midway through a step. The defect repeats every 8.9 Å along the wall, one to 82 Å², and every energy is for that area. A uniform background balances its charge, with no correction. Its images make a charged sheet, whose field can attract a wall that is more polarisable than a domain. One wall was put at 4 places, 2.6 Å apart. At each, the defect began on its own site, wherever the switching had carried that, and its diffusion wasn't searched. Deep in a domain the defect lies 9.0 Å or more from either wall. Each time DFT relaxed it, the learned potential PET-MAD then relaxed 11 shaken copies, and DFT tried the lowest other forms that it found, and those from the wall's other places, if any. Switching carries the defect along, and a wall that leaves it behind wasn't calculated. A wall's stated distance leaves out any slide or lean of under a fifth of a step. At its lowest place, the host's moves and any empty site count from a clean cell whose wall lies only about there, which can shift them by 0.1 Å or more. A climbing elastic band joins each place to the next. It began on the clean wall's path, and on another too where PET-MAD found a lower one from other orders of the moving rows. The values in r²SCAN, PBEsol, LDA and HSE06 are single points on the main method's structures, stretched to each one's own lattice, which tend to agree better than separate relaxations would. A step has separate humps for Li's and Nb's crossings, and the LDA's higher one can differ from the main method's, so no barrier is given in the LDA, and its energies at the bands' tops may lie under its own tops. Our DFT code's energies are on a shifted 2×2×1 k-mesh, at a cutoff of 540 eV (510 in HSE06). Its search for lower electronic states was on for each of those points, which were closed shells, without spin.", "numerical_checks": "For 55 cases in AlN, GaN and ZnO, a cell of 1.5 or 2 times the area, with longer columns, changed 54 bindings by 0.012 eV on average (7% of their mean size, and 0.15 eV at most, though some under 0.04 eV rose by half or more), and one by 0.22 eV, or 46% (GaN's N vacancy with a charge of +3, which took another form in the wider cell). But the barrier through the defect, less the clean wall's, fell in 46 of the 47 that have one, on average by about 100% of its mean size, and in nine enough to change its sign. For three defects in PbTiO₃, at 2.25 times the area, those two changes were 27% and 87%. For six at HfO₂'s Pbca wall, at twice the area, they were 7% and 104%, and for a charged vacancy the second changed sign. At another of HfO₂'s (010) walls three bindings fell by 8 to 38%, most for a charged vacancy that had held the wall partway through a step. So barriers, and such bindings, hold only for the cell that is named. Other walls of fluorites, and the niobates, hadn't been compared so. In 16 cases VASP's bindings on the same structures differed by 4% on average. Three times as many shaken copies changed none of 15 defects in AlN, HfO₂ and PbTiO₃ by over 1 meV, but shakes can miss a lower form altogether. Only fluorites can have had such starts, and the method says if they did. ", "series": ["The 180° wall on (11-20), the Y wall, in LiNbO₃, on its own relaxed lattice, with a defect at (0.25, 0.25, 0.25) of the non-polar parent's rhombohedral cell, in a supercell of 220 sites, changing the defect"], "lab_check": "No measured barrier or binding energy was found, nor any directly measured wall energy, so those are unchecked. The main method met all three marks on walls' structure, which were set beforehand. Across LiNbO₃'s Y wall Nb's shift changes by 55.5 pm, against an imaged 55 (1% more), and goes from −90% to +90% in 4.8 Å, against 2.6 to 5.2 (arXiv:1807.06525). The Y wall is 11% lower than the X wall, and is the one that real domains favour (as quoted in arXiv:1611.02059).", "frame": "The wall lies in the xy plane, with the domain A above it and B below, and a step moves it upwards, so that B grows. From the non-polar parent, A's cations are shifted against its anions towards +x, and B's towards −x, and at a 90° wall both towards +z as well. A row is a line of atoms along x.", "meanings": "The binding energy is how far the lowest of the wall's places lies below the defect deep in the domain that it prefers. It's about zero or negative for a defect that repels the wall. The highest climb is the largest rise from any place to a later one as the wall passes, where steps beyond those calculated are taken to have the clean barrier.", "binding_energy_eV": {"r²SCAN+rVV10": 0.009, "r²SCAN": 0.006, "PBEsol": 0.006, "LDA": 0.008, "HSE06": 0.01}, "energy_deep_in_B_less_that_deep_in_A_eV": {"r²SCAN+rVV10": 0.0, "r²SCAN": -0.001, "PBEsol": 0.001, "LDA": 0.003, "HSE06": -0.001}, "clean_wall's_barrier_eV": {"r²SCAN+rVV10": 0.212, "r²SCAN": 0.214, "PBEsol": 0.172}, "barrier_of_the_step_through_the_defect_upwards_and_downwards_eV": {"r²SCAN+rVV10": [0.415, 0.426], "r²SCAN": [0.423, 0.439], "PBEsol": [0.349, 0.358], "HSE06": [0.412, 0.433]}, "highest_climb_to_pass_the_defect_upwards_and_downwards_eV": {"r²SCAN+rVV10": [0.544, 0.54], "r²SCAN": [0.556, 0.555], "PBEsol": [0.47, 0.463], "HSE06": [0.543, 0.548]}, "as_the_wall_passes": {"states": ["defect deep in A", "wall 3.9 Å below the defect", "top of band 1", "wall 1.3 Å below the defect", "top of band 2", "wall 1.3 Å above the defect", "top of band 3", "wall 3.8 Å above the defect", "defect deep in B"], "energies_eV": {"r²SCAN+rVV10": [0.0, -0.009, 0.141, 0.12, 0.535, 0.109, 0.256, -0.005, 0.0], "r²SCAN": [0.0, -0.006, 0.143, 0.127, 0.55, 0.11, 0.241, -0.006, -0.001], "PBEsol": [0.0, -0.006, 0.127, 0.115, 0.464, 0.107, 0.225, 0.002, 0.001], "LDA": [0.0, -0.008, 0.117, 0.1, 0.448, 0.11, 0.25, 0.01, 0.003], "HSE06": [0.0, -0.007, 0.135, 0.125, 0.537, 0.104, 0.215, -0.011, -0.001]}}, "in_r²SCAN+rVV10": {"clean_wall_energy_mJ_per_m2": 174, "single_domain": {"lattice_Å": {"a": 5.117, "c": 13.838}, "change_of_polarisation_as_the_wall_passes_by_Berry_phases_µC_per_cm2": 165.4}, "deep_in_A": {"In in place of Li": {"distances_to_the_nearest_counter_ions_Å": [2.08, 2.08, 2.08, 2.22, 2.23, 2.25], "Bader_charge": 1.98}, "furthest_move_of_a_host_atom": "Nb, by 0.17 Å"}, "deep_in_B": {"In in place of Li": {"distances_to_the_nearest_counter_ions_Å": [2.08, 2.08, 2.08, 2.22, 2.23, 2.25], "Bader_charge": 1.98}, "furthest_move_of_a_host_atom": "Nb, by 0.17 Å"}, "at_the_lowest_of_the_wall's_places": {"In in place of Li": {"distances_to_the_nearest_counter_ions_Å": [2.07, 2.08, 2.08, 2.22, 2.23, 2.27], "Bader_charge": 1.98}, "furthest_move_of_a_host_atom": "Nb, by 0.17 Å"}}, "from_the_last_filled_level_to_the_first_empty_one_on_the_k-mesh_deep_in_A_deep_in_B_and_at_the_lowest_place_eV": {"r²SCAN+rVV10": [3.64, 3.64, 3.54], "HSE06": [4.63, 4.63, 4.52], "with_the_walls_and_no_defect": {"r²SCAN+rVV10": 3.61, "HSE06": 4.6}}, "structure_in_r²SCAN+rVV10": {"about": "The atoms within 3.9 Å of the defect at the lowest of the wall's places, in Å from it.", "atoms": ["In 0.000 0.000 0.000", "O -0.657 0.006 -1.966", "O -0.727 1.657 1.021", "O -0.704 -1.732 0.916", "O 1.620 1.196 -0.937", "O 1.584 0.162 1.557", "O 1.612 -1.471 -0.635", "Nb 3.126 -0.017 -0.031", "Nb 0.759 1.549 2.650", "Nb 0.761 1.448 -2.739", "Nb 0.773 -3.097 0.000", "O -0.577 2.714 -1.627", "O -0.651 0.013 3.200", "O -0.625 -2.828 -1.582", "O -2.910 1.485 -0.693", "O -2.944 -0.211 1.601", "O -2.935 -1.335 -1.034", "Nb -1.619 3.038 -0.101", "Nb -1.599 -1.505 2.660", "Nb -1.617 -1.603 -2.658", "Li -2.203 1.343 -2.582", "Li -2.251 1.491 2.504", "Li -2.269 -2.918 0.007", "Li 2.363 2.874 -0.040", "Li 2.342 -1.467 2.547", "Li 2.297 -1.563 -2.541", "Nb -3.852 -0.003 -0.031"]}, "run_times": ["r²SCAN+rVV10 relaxation of the unit cell in our DFT code, with starts or steps proposed by the learned potential PET-MAD, and its Berry phases (10 atoms): 77 s on 8 vCPUs (AMD EPYC).", "r²SCAN+rVV10 relaxations and elastic bands of a clean wall in our DFT code, with starts or steps proposed by the learned potential PET-MAD (110 atoms): 1,343 s on 8 vCPUs (AMD EPYC).", "r²SCAN+rVV10 single points in our DFT code, with a search for lower electronic states, 3 runs (110 to 220 atoms): 279 to 1,432 s each on 16 vCPUs (AMD EPYC).", "r²SCAN+rVV10 relaxations and elastic bands of the clean wall in the defect's cell, in our DFT code, with starts or steps proposed by the learned potential PET-MAD (220 atoms): 1,283 s on 32 vCPUs (AMD EPYC).", "r²SCAN+rVV10 relaxations of the defect with the wall at one place, in our DFT code, with starts or steps proposed by the learned potential PET-MAD, 6 runs (220 atoms): 186 to 886 s each on 16 vCPUs (AMD EPYC, Intel Xeon).", "r²SCAN+rVV10 relaxations in our DFT code, where the defect's forms at the wall's places differed, from each other's: 12 s on 16 vCPUs (Intel Xeon).", "r²SCAN+rVV10 elastic bands of one step of the wall, in our DFT code, with starts or steps proposed by the learned potential PET-MAD, 3 runs (220 atoms): 1,347 to 3,803 s each on 16 vCPUs (AMD EPYC, Intel Xeon).", "r²SCAN relaxation of the unit cell in our DFT code, with starts or steps proposed by the learned potential PET-MAD, and its Berry phases (10 atoms): 94 s on 8 vCPUs (AMD EPYC).", "r²SCAN single points in our DFT code, with a search for lower electronic states, 2 runs (220 atoms): 487 to 1,221 s each on 16 vCPUs (AMD EPYC, Intel Xeon).", "PBEsol relaxation of the unit cell in our DFT code, with starts or steps proposed by the learned potential PET-MAD, and its Berry phases (10 atoms): 50 s on 8 vCPUs (AMD EPYC).", "PBEsol single points in our DFT code, with a search for lower electronic states, 2 runs (220 atoms): 149 to 407 s each on 16 vCPUs (AMD EPYC).", "LDA relaxation of the unit cell in our DFT code, with starts or steps proposed by the learned potential PET-MAD, and its Berry phases (10 atoms): 43 s on 8 vCPUs (AMD EPYC).", "LDA single points in our DFT code, with a search for lower electronic states, 2 runs (220 atoms): 140 to 599 s each on 16 vCPUs (AMD EPYC, AMD EPYC 9755).", "HSE06 relaxation of the unit cell in our DFT code, with starts or steps proposed by the learned potential PET-MAD (10 atoms): 138 s on 8 vCPUs (AMD EPYC).", "HSE06 single points in our DFT code, with a search for lower electronic states (220 atoms): 99 s on one H200.", "HSE06 single points in our DFT code, with a search for lower electronic states (220 atoms): 159 s on one H100."]}